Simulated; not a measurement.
{"formula": "BaY2PdSe4", "space_group": "Cmcm", "property": "band gap", "method": {"name": "HSE06, without phonons or spin–orbit coupling, but for the values that name the coupling", "program": "dft", "known_error": "In our tests on nine compounds of Pd, Pt or Ir without moments, none an oxide, fluoride or chloride, HSE06 missed the measured gap by 0.3 eV on average, either way."}, "notes": ["HSE06's band edges were sought on its k-mesh, at points where the ground state's bands lie at or near their edges, and where its own levels pointed to a narrower gap. So a place that symmetry doesn't fix is usually taken from those bands, and is only rough.", "Coordinates of k are in the reciprocal axes of the conventional cell."], "structure": {"cell": {"a": 4.157, "b": 13.868, "c": 14.262}, "sites": [["Ba", "4c", 0, 0.1182, 0.25], ["Y", "8f", 0, 0.367, 0.0718], ["Pd", "4c", 0, 0.8439, 0.25], ["Se", "4a", 0, 0, 0], ["Se", "4c", 0, 0.4508, 0.25], ["Se", "8f", 0, 0.2706, 0.6082]], "relaxed_in": "r²SCAN+rVV10", "starting_structure": "a calculated one from the Alexandria database"}, "values": {"band_gap_eV": 1.11, "gap_type": "indirect", "valence_top_at": "Γ", "conduction_bottom_at": "zone-boundary point k = (0, 1, 0.5)", "least_direct_gap_eV": 1.25, "least_direct_gap_at": "near k = (0, 1, 0.26)", "band_gap_with_spin_orbit_eV": 1.1}, "ground_state": {"method": "r²SCAN+rVV10", "program": "dft", "energy_above_hull_meV_per_atom": 50, "band_gap_eV": 0.65, "magnetic_order": "none"}, "notes_on_the_results": {"notes": ["The gap with spin–orbit coupling is HSE06's, less the 0.01 eV that the coupling takes from the gap in r²SCAN on this structure."]}, "run_times": {"this_property": ["HSE06 single point with band energies (16 atoms, 40 k-points, bands at 4 k-points): 38 s on 32 vCPUs (AMD EPYC).", "HSE06 single point (16 atoms, 40 k-points): 26 s on 32 vCPUs (AMD EPYC).", "r²SCAN single point, 2 runs (16 atoms): 14 s (24 k-points) and 22 s (96 k-points) on 4 vCPUs (AMD EPYC).", "r²SCAN single point with band energies (16 atoms, 80 k-points, bands at 84 k-points): 21 s on 16 vCPUs (AMD EPYC).", "r²SCAN single point with band energies, 2 runs (16 atoms, 80 k-points): 30 s (bands at 7 k-points) and 36 s (bands at 16 k-points) on 4 vCPUs (AMD EPYC).", "r²SCAN+SOC single point with band energies (16 atoms, 48 k-points, with a search for the band edges over many further k-points): 25 s on 16 vCPUs (AMD EPYC).", "Together these used 53 vCPU-minutes.", "Of these, the runs added for a study of the band edges with spin–orbit coupling (methods run: r²SCAN, r²SCAN+SOC) used 19 vCPU-minutes.", "A calculation may also rest on runs that weren't added for it."]}}